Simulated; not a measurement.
{"formula": "Sr4RhTaO8", "space_group": "Cmmm", "property": "point defect", "of": {"defect": "Sr on Rh's site"}, "method": {"name": "r²SCAN supercell at one k-point, searched from several starting structures in PBEsol, corrected for its size, and set against HSE06's band edges", "program": "VASP 6.6.1, with our DFT code for the band edges and the permittivity, and pydefect 0.10.1 for the correction"}, "notes": ["Charges from +1 to −1 were calculated, in a supercell of 84 atoms whose images lie 11.1 Å apart. There, at one mean-value k-point, away from Γ, VASP relaxed ten defect structures with PBEsol, and then, with r²SCAN, the best at each charge that the defect held. A relaxation stops, often at its first step in the second functional, once it is predicted to gain under 4 meV more in the first or 8 meV in the second, and that gain is counted. One that runs out of steps may have up to 50 meV left. The size correction (after Kumagai and Oba) uses a static permittivity of 13 to 21 by axis.", "O₂ is taken as no richer than at 1000 K and 1 bar, and all else is at 0 K.", "Only the nearest neighbours are listed, so longer bonds may be left out. In such a compound of Rh and Ta, HSE06's gap may be too wide as well as too narrow, and the levels' depths err with it. The edges' error also passes into the formation energies of charged states, and of those with a shallow or localised carrier.", "The remaining notes are on the crystal's structure and ground state.", "In our tests on compounds of Rh, Ir, Pd, Pt or Au with oxygen or a halogen, the gap in r²SCAN was typically 30 to 50% narrower than HSE06's, which may itself be too wide."], "caution": "Some of these results are doubtful; see the notes after them.", "structure": {"cell": {"a": 5.574, "b": 12.697, "c": 5.568}, "sites": [["Sr", "4i", 0, 0.3524, 0], ["Sr", "4j", 0, 0.1453, 0.5], ["Rh", "2a", 0, 0, 0], ["Ta", "2c", 0.5, 0, 0.5], ["O", "4i", 0, 0.1642, 0], ["O", "4j", 0, 0.34, 0.5], ["O", "8o", 0.2529, 0, 0.2539]], "relaxed_in": "r²SCAN", "starting_structure": "a guess, made by putting other elements into another crystal's structure, and relaxing or resizing it with learned potentials"}, "values": {"host_band_gap_eV": 3.5, "stable_charges": [0, -1], "further_charges_may_be_stable": true, "transition_levels": [{"charges": "0/-1", "above_valence_band_eV": null, "below_conduction_band_eV": null}], "formation_energy_with_fermi_level_at_valence_band_top_eV": {"0": null, "-1": 3.79}, "formation_energy_with_fermi_level_in_mid_gap_eV": 2.04, "growth_for_these_energies": {"favours_the_defect": "most", "chemical_potentials_from_elements_at_0_K_eV": {"Sr": -4.86, "Rh": -1.6}, "in_equilibrium_with": ["O₂ gas at 1000 K and 1 bar", "solid Sr₆Ta₂O₁₁ (structure by analogy)", "solid Sr₄RhO₆ from the Materials Project"]}, "opposite_growth": {"chemical_potentials_from_elements_at_0_K_eV": {"Sr": -4.46, "Rh": 0.0}, "in_equilibrium_with": ["elemental Rh", "solid Sr₂RhTaO₆ from our own calculations", "solid SrRh₂O₄ (structure by analogy)"], "adds_to_formation_energy_eV": 1.2}}, "ground_state": {"method": "r²SCAN", "program": "our DFT code", "energy_above_hull_meV_per_atom": 0, "magnetic_order": "none"}, "notes_on_the_results": {"notes": ["Aligned by the mean electrostatic potential, HSE06's valence-band top lies 0.96 eV below r²SCAN's, and its conduction-band bottom 0.68 eV above r²SCAN's, whose gap is 1.86 eV with the supercell's settings. These values leave out spin–orbit coupling, which hardly changes the ground state's gap. Unless it is said below, a deep level stays put while those edges move, so its depth changes by that edge's shift.", "The level (0/−1) isn't settled: at a charge of 0, not every starting structure settled in the search for a distortion that traps its hole. It isn't known whether the defect can turn positive.", "At a charge of −1, it has 6 O at 2.23 to 2.37 Å, where Rh had 6 O at 2.00 to 2.09 Å.", "These further numbers aren't settled. At a charge of 0 the search for a trapped hole found one that is bound by 0.70 eV, but without the hole that structure relaxes in PBEsol to 0.12 eV below the counted one at −1. The distortion that traps the hole costs 0.59 eV, so that its light would peak at 2.21 eV. With a calculated band mass of 2 free-electron masses, a hydrogen-like model would bind the hole at a charge of 0 by roughly 0.085 eV.", "These numbers aren't settled, and are only for information. With the Fermi level at the valence-band top, the formation energy came out at 3.71 eV or less at a charge of 0. A bound isn't a run's energy, but that of the next charge with a weakly bound carrier added.", "With the Fermi level at the valence-band top, the formation energy is 6.19 eV at a charge of +1. By these runs that charge is never stable, and in a larger cell the defect may not keep it."], "on_the_method": {"known_error": "This sort of defect wasn't checked systematically, but donors' levels deeper than 0.1 eV were 0.4 eV from measured ones on average, and anion vacancies' 0.6 eV; formation energies were 0.5 eV off for Schottky and Frenkel pairs, nearly all in halides, and a like calculation of neutral oxygen vacancies was 0.8 eV off."}}, "run_times": {"this_property": ["Our DFT code, r²SCAN single point (14 atoms, 48 k-points): 13 s on 4 vCPUs (Intel Xeon).", "Our DFT code, HSE06 single point with band energies (14 atoms, 48 k-points, bands at 3 k-points): 2.2 min on 16 vCPUs (Intel Xeon).", "Our DFT code, r²SCAN single point with band energies (14 atoms, 162 k-points, bands at 4 k-points): 22 s on 4 vCPUs (Intel Xeon).", "Our DFT code, r²SCAN DFPT Γ-point phonons, permittivity and Born charges with their ground state (14 atoms, 96 k-points, further k-points of its own for the field's response): 52 s on 16 vCPUs (AMD EPYC).", "pydefect, finite-size charge corrections, 18 runs: 2 to 4 s each on 4 vCPUs (Intel Xeon), summing to 42 s.", "Its runs, timed or not, include those on the perfect crystal, and any on an element, but not those behind its hull of competing phases."]}}